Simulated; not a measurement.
{"formula": "MgAl2O4", "space_group": "P3m1", "property": "orbital make-up of the electronic states", "method": {"name": "r²SCAN, with Löwdin's projections of the states", "program": "our DFT code", "known_error": "In our tests on 61 crystals, our DFT code and VASP agreed within 0.05 eV on a centre and 1 point on a share nine times in ten, but another choice of orbitals often changes a share by 10 to 60% of itself, and typically moves a centre by 0.1 eV, or by 0.3 for an early metal's d and 0.7 for a metal's p."}, "notes": ["Our DFT code projects the states on free atoms' orbitals, made orthogonal by Löwdin's method, and our own script averages over energy, so counts and shares are approximate.", "A shell's centre is the mean energy of the middle 80% of its filled states, over all its element's atoms, and its marks are the means around their 10% and 90% points. Its count includes its share of the bonds, so a formally empty shell has one too.", "What a shell has below the lowest energy that is counted, as in the 2s bands of N, O and F, is left out, so its count can be short.", "Energies are from the valence-band top, and states are counted down to −12 eV. A shell may have gaps between its marks, so its centre is a mean and needn't be a level. Weight in a distant band can pull a mark far out, and the centre too.", "The shares of the highest filled and the lowest empty state are means over any states that are degenerate with them. Those within 0.3 eV can differ, since a flatter band nearby can outweigh that state.", "The remaining notes are on the crystal's structure and ground state.", "The gap in r²SCAN is typically 20 to 30% too narrow, by our tests."], "caution": "Some of these results are doubtful; see the notes after them.", "values": {"filled_shells": {"Al 3p": {"electrons_per_atom": 0.7, "centre_eV": -3.68, "lower_mark_eV": -5.3, "upper_mark_eV": -1.8}, "O 2p": {"electrons_per_atom": 5.3, "centre_eV": -2.49, "lower_mark_eV": -5.1, "upper_mark_eV": -0.6}}, "shares_within_0.3_eV_of_the_valence_band_top_percent": {"O 2p": 98, "the rest": 2}, "shares_within_0.3_eV_of_the_conduction_band_bottom_percent": {"Al 3p": 5, "O 2p": 4, "the rest": 91}, "shares_of_the_highest_filled_state_percent": {"O 2p": 98, "the rest": 1}, "shares_of_the_lowest_empty_state_percent": {"Al 3p": 2, "O 2p": 1, "the rest": 97}}, "structure": {"cell": {"a": 5.704, "c": 14.024}, "sites": [["Mg", "1a", 0, 0, 0], ["Mg", "1a", 0, 0, 0.2421], ["Mg", "1a", 0, 0, 0.6205], ["Mg", "1b", "1/3", "2/3", 0.2851], ["Mg", "1b", "1/3", "2/3", 0.9123], ["Mg", "1c", "2/3", "1/3", 0.5771], ["Al", "1b", "1/3", "2/3", 0.6653], ["Al", "1c", "2/3", "1/3", 0.335], ["Al", "1c", "2/3", "1/3", 0.9574], ["Al", "3d", 0.1622, 0.8378, 0.4554], ["Al", "3d", 0.4972, 0.5028, 0.1214], ["Al", "3d", 0.8309, 0.1691, 0.79], ["O", "1a", 0, 0, 0.3816], ["O", "1a", 0, 0, 0.8552], ["O", "1b", "1/3", "2/3", 0.0482], ["O", "1b", "1/3", "2/3", 0.5334], ["O", "1c", "2/3", "1/3", 0.2042], ["O", "1c", "2/3", "1/3", 0.7179], ["O", "3d", 0.1634, 0.8366, 0.7129], ["O", "3d", 0.1794, 0.8206, 0.1922], ["O", "3d", 0.4932, 0.5068, 0.3796], ["O", "3d", 0.5191, 0.4809, 0.8681], ["O", "3d", 0.813, 0.187, 0.0434], ["O", "3d", 0.847, 0.153, 0.5282]], "relaxed_in": "r²SCAN", "starting_structure": "a calculated one from the Materials Project"}, "ground_state": {"method": "r²SCAN", "program": "our DFT code", "energy_above_hull_meV_per_atom": 25, "magnetic_order": "none"}, "notes_on_the_results": {"notes": ["The rest of the states lies in shells that aren't named, such as most elements' outer s, or in no orbital, as between the atoms. At the conduction-band bottom it is so large that the named shells are a poor description. Most metals' empty p shells aren't projected on, so their neighbours' counts and shares take in part of that weight.", "The remaining notes are on the crystal's structure and ground state.", "The crystal lies 25 meV per atom above another structure of this formula, a measured one (COD 9005807) in space group Fd-3m."]}, "run_times": {"this_property": ["Our DFT code, r²SCAN single point with density of states (42 atoms, 75 k-points, 484-point k-mesh for the density of states): 64 s on 16 vCPUs (AMD EPYC)."]}}